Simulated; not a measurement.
{"formula": "Nb4C3As", "space_group": "P6_3/mmc", "property": "orbital make-up of the electronic states", "method": {"name": "r²SCAN, with Löwdin's projections of the states", "program": "our DFT code", "known_error": "In our tests on 61 crystals, our DFT code and VASP agreed within 0.05 eV on a centre and 1 point on a share nine times in ten, but another choice of orbitals often changes a share by 10 to 60% of itself, and typically moves a centre by 0.1 eV, or by 0.3 for an early metal's d and 0.7 for a metal's p."}, "notes": ["Our DFT code projects the states on free atoms' orbitals, made orthogonal by Löwdin's method, and our own script averages over energy, so counts and shares are approximate.", "A shell's centre is the mean energy of the middle 80% of its filled states, over all its element's atoms, and its marks are the means around their 10% and 90% points. Its count includes its share of the bonds, so a formally empty shell has one too.", "Energies are from the Fermi level, and states are counted down to −17 eV. A shell may have gaps between its marks, so its centre is a mean and needn't be a level. Weight in a distant band can pull a mark far out, and the centre too.", "Densities of states are of both spins, and are converged to about 5%, except beside narrow peaks and in dips. Those at the Fermi level are averaged over about 0.1 eV, so beside a steep edge they take in its tail.", "The rest of the states lies in shells that aren't named, such as most elements' outer s, or in no orbital, as between the atoms. Most metals' empty p shells aren't projected on, so their neighbours' counts and shares take in part of that weight."], "structure": {"cell": {"a": 3.227, "c": 22.591}, "sites": [["Nb", "4e", 0, 0, 0.1655], ["Nb", "4f", "1/3", "2/3", 0.0589], ["C", "2a", 0, 0, 0], ["C", "4f", "1/3", "2/3", 0.6137], ["As", "2c", "1/3", "2/3", 0.25]], "relaxed_in": "r²SCAN", "starting_structure": "a calculated one from the Open Quantum Materials Database"}, "values": {"filled_shells": {"Nb 4d": {"electrons_per_atom": 4.0, "centre_eV": null, "lower_mark_eV": null, "upper_mark_eV": -0.9}, "C 2p": {"electrons_per_atom": 3.2, "centre_eV": -4.57, "lower_mark_eV": -6.3, "upper_mark_eV": -2.2}, "As 4s": {"electrons_per_atom": 1.5, "centre_eV": -12.01, "lower_mark_eV": -13.4, "upper_mark_eV": -8.1}, "As 4p": {"electrons_per_atom": 3.5, "centre_eV": -4.16, "lower_mark_eV": -6.5, "upper_mark_eV": -1.3}}, "states_at_the_fermi_level_per_eV_per_atom": 0.24, "mean_states_per_eV_per_atom_in_ranges_from_the_fermi_level": {"−1.5 to 0 eV": 0.36, "−0.3 to 0 eV": 0.25, "0 to 0.3 eV": 0.29, "0 to 1.5 eV": 0.5}, "shares_at_the_fermi_level_percent": {"Nb 4d": 81, "C 2p": 10, "As 4p": 6, "the rest": 3}, "states_at_the_fermi_level_per_eV_per_atom_of_its_element": {"Nb 4d": 0.38, "C 2p": 0.061, "As 4s": 0.004, "As 4p": 0.12}}, "ground_state": {"method": "r²SCAN", "program": "our DFT code", "energy_above_hull_meV_per_atom": 22, "magnetic_order": "none"}, "notes_on_the_results": {"notes": ["Part of Nb 4d lies far down, among the s bands, which pull its lower mark down to −9.6 eV, and can pull its centre too, which comes out at −4.12 eV, so neither is given as a value.", "Within 1.5 eV of the Fermi level the density of states, per eV and atom and averaged over about 0.1 eV, is highest (0.75) at +1.40 eV. Within 1.5 eV of the Fermi level it is lowest (0.23) at −0.05 eV."]}, "run_times": {"this_property": ["Our DFT code, r²SCAN single point with density of states (16 atoms, 507 k-points, 1,587-point k-mesh for the density of states): 18 s on 16 vCPUs (AMD EPYC)."]}}